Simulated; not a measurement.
{"formula": "K3YAc2O6", "space_group": "C2/m", "property": "orbital make-up of the electronic states", "method": {"name": "r²SCAN, with Löwdin's projections of the states", "program": "our DFT code", "known_error": "In our tests on 61 crystals, our DFT code and VASP agreed within 0.05 eV on a centre and 1 point on a share nine times in ten, but another choice of orbitals often changes a share by 10 to 60% of itself, and typically moves a centre by 0.1 eV, or by 0.3 for an early metal's d and 0.7 for a metal's p."}, "notes": ["Our DFT code projects the states on free atoms' orbitals, made orthogonal by Löwdin's method, and our own script averages over energy, so counts and shares are approximate.", "A shell's centre is the mean energy of the middle 80% of its filled states, over all its element's atoms, and its marks are the means around their 10% and 90% points. Its count includes its share of the bonds, so a formally empty shell has one too.", "What a shell has below the lowest energy that is counted, as in the 2s bands of N, O and F, is left out, so its count can be short.", "Energies are from the valence-band top, and states are counted down to −12 eV, or −17 for K 3p. A shell may have gaps between its marks, so its centre is a mean and needn't be a level. Weight in a distant band can pull a mark far out, and the centre too.", "The shares of the highest filled and the lowest empty state are means over any states that are degenerate with them. Those within 0.3 eV can differ, since a flatter band nearby can outweigh that state.", "The d shells of Y and Ac are wide enough to take in part of the neighbours' states, so their weight in the filled states can be too high.", "The f shell of Ac is empty in the free atom, so its count is mixed in from other states, and its weight in the filled states depends much on the projection.", "The values leave out spin–orbit coupling.", "The remaining notes are on the crystal's structure and ground state.", "The gap in r²SCAN is typically 20 to 30% too narrow, by our tests.", "With spin–orbit coupling a gap in r²SCAN is usually too narrow, so it needn't be nearer the real one than the gap without."], "caution": "Some of these results are doubtful; see the notes after them.", "structure": {"cell": {"a": 6.438, "b": 11.169, "c": 6.601, "beta": 108.82}, "sites": [["K", "2a", 0, 0, 0], ["K", "4g", 0, 0.3414, 0], ["Y", "2d", 0, 0.5, 0.5], ["Ac", "4h", 0, 0.1671, 0.5], ["O", "4i", 0.2528, 0, 0.692], ["O", "8j", 0.2191, 0.345, 0.6938]], "relaxed_in": "r²SCAN", "starting_structure": "a calculated one from the Alexandria database"}, "values": {"filled_shells": {"K 3p": {"electrons_per_atom": 6.0, "centre_eV": -12.6, "lower_mark_eV": -12.8, "upper_mark_eV": -12.4}, "Y 4d": {"electrons_per_atom": 1.2, "centre_eV": -1.47, "lower_mark_eV": -2.1, "upper_mark_eV": -0.5}, "Ac 6d": {"electrons_per_atom": 1.2, "centre_eV": -1.55, "lower_mark_eV": -2.2, "upper_mark_eV": -0.7}, "Ac 5f": {"electrons_per_atom": 0.5, "centre_eV": -0.99, "lower_mark_eV": -3.8, "upper_mark_eV": -0.3}, "O 2p": {"electrons_per_atom": 5.0, "centre_eV": -1.04, "lower_mark_eV": -1.9, "upper_mark_eV": -0.2}}, "shares_within_0.3_eV_of_the_valence_band_top_percent": {"O 2p": 87, "Ac 5f": 2, "Ac 6d": 2, "Y 4d": 1, "the rest": 8}, "shares_within_0.3_eV_of_the_conduction_band_bottom_percent": {"Ac 6d": 19, "O 2p": 7, "Y 4d": 4, "the rest": 70}, "shares_of_the_highest_filled_state_percent": {"O 2p": 91, "Ac 5f": 2, "the rest": 6}, "shares_of_the_lowest_empty_state_percent": {"Ac 6d": 7, "O 2p": 5, "Y 4d": 1, "the rest": 87}}, "ground_state": {"method": "r²SCAN", "program": "our DFT code", "energy_above_hull_meV_per_atom": 18, "magnetic_order": "none"}, "notes_on_the_results": {"notes": ["The highest energy at which K 3p holds most of the states is −12.38 eV, and the next band begins 0.05 eV above that.", "The rest of the states lies in shells that aren't named, such as most elements' outer s, or in no orbital, as between the atoms. At the conduction-band bottom it is so large that the named shells are a poor description. Most metals' empty p shells aren't projected on, so their neighbours' counts and shares take in part of that weight."]}, "run_times": {"this_property": ["Our DFT code, r²SCAN single point with density of states (12 atoms, 100 k-points, 1,089-point k-mesh for the density of states): 56 s on 16 vCPUs (Intel Xeon)."]}}